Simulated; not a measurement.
{"material": "amorphous SiO₂/largely crystalline HfO₂ with an oxide layer of 50% Pm and 50% Zr, at 3.6×10¹⁴ cations/cm²", "family": "thinner and thicker dipole layers between amorphous silica and largely crystalline hafnia", "design": {"dopant": "Pm", "codopant": "Zr", "share": 50, "cations": 4}, "added_cations_1e14_per_cm2": {"Pm": 1.81, "Zr": 1.81}, "method": "Learned potentials made this structure. NEP89 quenched the two films, and PET-MAD relaxed them, and then, with every mass set to 25 u, melted the middle of the stack at 5000 K, held it at 3200 K for 4.5 ps, cooled it to 1400 K in 9 ps and then to 100 K, and relaxed it. r²SCAN in our DFT code at 500 eV (PAW, Γ point, dipole correction) then relaxed it for up to 12 steps, towards 0.12 eV/Å. Atoms tagged 0 stayed where the potentials put them, and those tagged 2 moved as one body. The undoped stacks' and crystalline oxides' values were calculated beforehand in our DFT code, with the same PAW files. A threshold shift is the vacuum step of a blank, which is the same stack with a layer of HfO₂, less this stack's. The learned potential is poor for open 4f shells, so it melted La in place of Pm, and only the DFT relaxation tells the two apart. There Pm is trivalent, with its 4f electrons held in the core, so their levels are left out of the gap. The blank's layer has as many cations as this one. What HSE06 adds to the blank is taken from a blank with eight. No cell was tested for whether bonds still join the silica to the hafnia.", "check_against_measurements": "At this dose the method failed its check. With La, Al and Y, mean shifts from the blank were 0.165 V off, where predicting no shift gives 0.166, though the three came out in the measured order. From the stack with no layer, which wasn't the check's zero, they were 0.05 V off. The measured values were interpolated or scaled from other doses, and the other elements and quantities are unchecked at this one. No measured shift was compared for Pm. No measured shift was compared for Zr.", "limits": "There is no silicon channel, gate metal or fixed charge, and the layer was put at the interface by hand. The potentials have no explicit long-range electrostatics. PET-MAD's energies favour large dipoles more than r²SCAN's do, so it probably exaggerates differences between layers. The slab's free faces can set its gap. The melt's height is fixed by an assumed volume for each oxide, which the added thickness mostly repeats.", "note": "This is one small glass. Its step scatters from glass to glass by 0.6 to 1.2 V, depending on the layer, so only the mean of many is a prediction. A state's shares are as our DFT code divides it among the atoms, and another division would give other shares.", "caution": "Some of these results are doubtful; see the notes after them.", "zero_of_the_shifts": "The blank only adds HfO₂ to HfO₂, which should shift nothing, yet its vacuum step lies 0.21 ± 0.05 V from that of the stack with no layer, for an unknown cause. So the zero of these shifts is unsure by about that much, and those from the blank were mostly more negative than the measured ones.", "threshold_shift_of_all_cells_V": {"mean": -0.258, "standard_error": 0.069, "cells": 127, "mean_from_the_stack_with_no_layer": -0.045}, "r2SCAN": {"vacuum_step_hafnia_less_silica_eV": -0.59, "slab_gap_eV": 4.288, "highest_filled_state_shares": {"O": 0.96, "Si": 0.0, "Hf": 0.04, "Pm": 0.0, "Zr": 0.0}, "lowest_empty_state_shares": {"O": 0.44, "Si": 0.03, "Hf": 0.42, "Pm": 0.04, "Zr": 0.07}, "threshold_shift_V": -0.873, "largest_force_left_eV_per_angstrom": 0.327, "dopants": {"Pm": {"effective_coordination_number": 5.06, "oxygen_bond_angstrom": 2.356, "share_of_its_oxygens_on_Si": 0.67, "share_of_its_oxygens_on_Hf": 0.78}, "Zr": {"effective_coordination_number": 5.03, "oxygen_bond_angstrom": 2.05, "share_of_its_oxygens_on_Si": 0.45, "share_of_its_oxygens_on_Hf": 0.64}}, "Si_O_Si_bridges": 41, "oxygens_on_one_Si": 15, "O_O_bonds": 0}, "structure_from_the_learned_potentials": {"cell_angstrom": [10.5, 10.5, 27.0], "elements": "O Si O Si O O Si Si O Si O Si O O O O Si O O O O Si Si O O O Si O O O O O Si O O O O Si O O O O Si O O Si Si Si O O O Si O O Si O O O O O O Si Si O O O O O Si Si Si Si O O O O O Hf O Hf O Hf O O O O Hf O O O Hf O O O Hf Hf O O O O O Hf O O O Hf O O O O O Hf Hf Hf Hf Hf Hf O O Hf O O O O Hf Hf O Hf O O Hf O Hf O O O O Hf Hf Hf O O O O Pm Zr Pm Zr O O O O O O O", "tags": "11000111100000111010100001100110101010001001010000001100100111111111110012121112111122121221121111122122122212211212212221221212222211112212121111111111111", "positions_angstrom": [[2.996, 9.251, 10.654], [10.192, 2.859, 12.624], [5.775, 4.204, 5.303], [0.482, 7.724, 5.946], [7.397, 4.171, 7.313], [0.91, 2.27, 11.314], [5.86, 0.865, 9.838], [4.884, 6.1, 12.127], [6.147, 2.254, 13.787], [7.151, 4.893, 5.866], [1.87, 5.605, 8.181], [2.647, 4.184, 8.192], [4.549, 8.046, 6.204], [10.038, 4.964, 7.178], [6.634, 2.203, 9.307], [7.537, 5.257, 10.043], [6.525, 6.466, 9.571], [0.224, 9.252, 5.402], [7.633, 7.698, 9.502], [6.677, 8.81, 7.317], [9.872, 1.267, 13.054], [1.114, 0.074, 5.854], [10.056, 5.0, 5.546], [2.691, 8.866, 8.107], [0.391, 0.531, 7.222], [1.376, 6.525, 14.285], [5.903, 0.876, 12.927], [0.072, 7.45, 7.522], [1.223, 1.496, 5.073], [10.106, 5.841, 9.656], [1.237, 8.014, 12.171], [8.544, 4.627, 5.042], [3.094, 10.03, 9.228], [0.797, 4.043, 5.066], [0.375, 10.022, 10.907], [3.434, 2.932, 5.357], [6.957, 10.137, 9.753], [5.918, 7.465, 6.835], [4.088, 4.281, 7.456], [10.306, 6.548, 5.064], [0.222, 9.521, 16.497], [8.363, 1.619, 7.408], [0.286, 5.98, 8.202], [9.0, 6.465, 12.001], [2.669, 10.062, 5.908], [9.044, 5.347, 10.804], [9.507, 0.617, 8.03], [7.537, 9.067, 8.662], [5.611, 6.534, 8.127], [2.092, 7.518, 5.894], [8.942, 9.605, 8.135], [4.738, 3.371, 6.26], [9.531, 3.933, 11.474], [9.851, 1.316, 9.443], [7.131, 2.637, 7.797], [1.788, 3.089, 7.32], [1.75, 5.458, 11.907], [5.706, 2.26, 7.03], [6.842, 6.506, 5.898], [5.974, 5.947, 13.346], [5.47, 1.144, 11.38], [0.695, 1.045, 10.279], [6.395, 6.758, 14.717], [4.552, 0.25, 9.054], [4.406, 4.664, 11.676], [1.988, 0.097, 12.753], [5.556, 6.838, 10.828], [2.026, 0.76, 9.384], [1.751, 9.465, 11.672], [2.039, 6.745, 12.815], [1.808, 2.898, 5.682], [3.081, 8.616, 6.542], [9.917, 1.288, 15.66], [1.997, 8.948, 21.954], [1.566, 2.532, 17.516], [5.498, 8.946, 21.95], [5.502, 5.403, 18.266], [8.697, 8.906, 16.075], [7.447, 7.949, 17.282], [3.748, 2.549, 21.516], [2.084, 1.271, 15.361], [2.214, 3.256, 15.348], [4.111, 10.052, 16.599], [3.623, 3.4, 13.859], [3.75, 4.018, 20.125], [7.25, 4.017, 20.134], [5.311, 3.567, 15.21], [2.006, 6.505, 21.899], [1.035, 3.432, 13.448], [0.247, 4.021, 20.138], [7.247, 2.544, 21.521], [9.812, 7.058, 16.122], [3.66, 7.035, 12.76], [8.997, 6.504, 21.906], [3.584, 5.894, 17.688], [0.157, 4.003, 17.818], [2.09, 9.018, 14.705], [5.155, 7.6, 15.256], [1.907, 5.099, 18.327], [2.001, 3.697, 21.946], [7.252, 1.292, 19.935], [4.06, 9.213, 14.945], [3.756, 6.546, 19.94], [0.24, 1.295, 19.94], [2.795, 7.526, 17.017], [5.5, 5.135, 20.422], [0.245, 9.267, 20.14], [7.25, 6.545, 19.944], [4.228, 2.476, 16.374], [3.746, 9.266, 20.134], [8.996, 3.696, 21.954], [8.196, 1.622, 14.568], [1.182, 7.787, 15.98], [3.749, 7.797, 21.527], [0.739, 0.198, 14.4], [0.247, 7.8, 21.534], [8.998, 5.136, 20.43], [1.966, 0.054, 18.328], [5.499, 1.252, 21.886], [7.248, 7.797, 21.53], [3.746, 1.291, 19.934], [8.916, 10.421, 18.204], [7.25, 9.264, 20.136], [5.499, 6.502, 21.9], [0.21, 0.87, 17.633], [0.246, 2.548, 21.524], [5.608, 0.679, 18.286], [5.499, 10.38, 20.417], [0.25, 6.547, 19.948], [8.996, 8.948, 21.958], [1.996, 10.384, 20.423], [5.495, 3.694, 21.947], [7.314, 6.121, 17.782], [7.712, 7.673, 14.432], [8.991, 5.186, 18.264], [0.528, 4.395, 15.92], [1.996, 1.256, 21.891], [8.996, 10.384, 20.424], [7.437, 1.302, 17.698], [2.001, 5.137, 20.424], [7.071, 2.673, 16.144], [8.994, 1.253, 21.897], [7.543, 0.106, 15.945], [9.738, 9.226, 14.164], [9.606, 5.54, 14.32], [2.643, 3.717, 11.791], [8.735, 8.849, 12.261], [3.645, 1.068, 17.722], [2.746, 3.686, 9.742], [9.322, 2.475, 17.937], [6.755, 5.501, 15.742], [3.704, 4.846, 16.01], [8.953, 3.369, 13.804], [7.415, 0.254, 13.043], [4.863, 10.367, 13.594]]}, "structure_after_r2SCAN": {"cell_angstrom": [10.5, 10.5, 27.0], "elements": "O Si O Si O O Si Si O Si O Si O O O O Si O O O O Si Si O O O Si O O O O O Si O O O O Si O O O O Si O O Si Si Si O O O Si O O Si O O O O O O Si Si O O O O O Si Si Si Si O O O O O Hf O Hf O Hf O O O O Hf O O O Hf O O O Hf Hf O O O O O Hf O O O Hf O O O O O Hf Hf Hf Hf Hf Hf O O Hf O O O O Hf Hf O Hf O O Hf O Hf O O O O Hf Hf Hf O O O O Pm Zr Pm Zr O O O O O O O", "tags": "11000111100000111010100001100110101010001001010000001100100111111111110012121112111122121221121111122122122212211212212221221212222211112212121111111111111", "positions_angstrom": [[3.11, 9.282, 10.582], [10.179, 2.851, 12.458], [5.775, 4.204, 5.303], [0.482, 7.724, 5.946], [7.397, 4.171, 7.313], [0.936, 2.264, 11.206], [5.832, 0.849, 9.76], [4.852, 5.992, 12.068], [6.036, 1.956, 13.616], [7.151, 4.893, 5.866], [1.87, 5.605, 8.181], [2.647, 4.184, 8.192], [4.549, 8.046, 6.204], [10.038, 4.964, 7.178], [6.621, 2.207, 9.303], [7.53, 5.248, 9.998], [6.519, 6.464, 9.574], [0.224, 9.252, 5.402], [7.625, 7.708, 9.522], [6.677, 8.81, 7.317], [9.836, 1.254, 12.823], [1.114, 0.074, 5.854], [10.056, 5.0, 5.546], [2.691, 8.866, 8.107], [0.391, 0.531, 7.222], [1.233, 6.514, 14.052], [5.827, 0.567, 12.758], [0.072, 7.45, 7.522], [1.223, 1.496, 5.073], [10.084, 5.878, 9.635], [1.298, 7.988, 11.959], [8.544, 4.627, 5.042], [3.138, 10.058, 9.16], [0.797, 4.043, 5.066], [0.432, 9.985, 10.765], [3.434, 2.932, 5.357], [6.942, 10.143, 9.712], [5.918, 7.465, 6.835], [4.088, 4.281, 7.456], [10.306, 6.548, 5.064], [0.397, 9.55, 16.301], [8.363, 1.619, 7.408], [0.286, 5.98, 8.202], [9.025, 6.334, 12.005], [2.669, 10.062, 5.908], [9.036, 5.3, 10.745], [9.507, 0.617, 8.03], [7.537, 9.067, 8.662], [5.611, 6.534, 8.127], [2.092, 7.518, 5.894], [8.942, 9.605, 8.135], [4.738, 3.371, 6.26], [9.523, 3.845, 11.263], [9.859, 1.33, 9.42], [7.131, 2.637, 7.797], [1.788, 3.089, 7.32], [1.756, 5.402, 11.722], [5.706, 2.26, 7.03], [6.842, 6.506, 5.898], [5.864, 5.665, 13.346], [5.313, 1.01, 11.275], [0.728, 1.024, 10.199], [6.509, 6.677, 14.512], [4.58, 0.262, 8.877], [4.402, 4.604, 11.486], [2.021, 0.135, 12.574], [5.597, 6.835, 10.872], [2.068, 0.778, 9.307], [1.81, 9.452, 11.531], [1.995, 6.687, 12.63], [1.808, 2.898, 5.682], [3.081, 8.616, 6.542], [9.802, 1.157, 15.395], [2.188, 9.079, 21.609], [1.732, 2.707, 17.296], [5.688, 9.077, 21.605], [5.719, 5.531, 17.89], [8.825, 9.176, 16.015], [7.512, 8.175, 17.076], [3.939, 2.68, 21.171], [1.87, 1.275, 15.35], [2.236, 3.268, 15.158], [4.276, 10.075, 16.218], [3.598, 3.249, 13.596], [3.941, 4.149, 19.78], [7.44, 4.148, 19.79], [5.331, 3.47, 14.845], [2.197, 6.636, 21.554], [1.013, 3.393, 13.317], [0.438, 4.152, 19.793], [7.438, 2.675, 21.176], [9.721, 7.172, 15.916], [3.639, 6.923, 12.747], [9.188, 6.635, 21.561], [3.819, 6.002, 17.263], [0.315, 4.132, 17.585], [2.103, 8.988, 14.444], [5.288, 7.299, 15.343], [2.121, 5.283, 17.963], [2.192, 3.828, 21.601], [7.442, 1.423, 19.59], [4.077, 8.855, 14.845], [3.947, 6.677, 19.595], [0.431, 1.426, 19.595], [2.953, 7.592, 16.493], [5.691, 5.266, 20.078], [0.436, 9.398, 19.796], [7.441, 6.676, 19.599], [4.21, 2.45, 16.02], [3.937, 9.397, 19.789], [9.186, 3.826, 21.609], [8.167, 1.539, 14.215], [1.147, 7.774, 15.721], [3.94, 7.928, 21.182], [0.749, 0.151, 14.16], [0.438, 7.931, 21.189], [9.188, 5.267, 20.085], [2.14, 0.145, 18.003], [5.69, 1.383, 21.541], [7.439, 7.928, 21.185], [3.937, 1.422, 19.59], [9.068, 10.516, 17.819], [7.441, 9.395, 19.791], [5.69, 6.633, 21.555], [0.434, 1.017, 17.24], [0.437, 2.679, 21.179], [5.79, 0.739, 17.963], [5.689, 10.511, 20.072], [0.44, 6.678, 19.604], [9.186, 9.078, 21.613], [2.187, 10.514, 20.078], [5.686, 3.825, 21.602], [7.54, 6.315, 17.452], [7.566, 7.733, 13.947], [9.175, 5.31, 17.966], [0.609, 4.491, 15.672], [2.187, 1.387, 21.546], [9.187, 10.515, 20.079], [7.584, 1.442, 17.361], [2.192, 5.268, 20.079], [7.069, 2.745, 15.822], [9.185, 1.384, 21.552], [7.485, 0.175, 15.669], [9.762, 9.227, 14.006], [9.521, 5.508, 14.248], [2.632, 3.632, 11.688], [8.691, 8.702, 12.181], [3.84, 1.054, 17.401], [2.765, 3.605, 9.676], [9.497, 2.582, 17.59], [7.307, 5.586, 15.453], [3.802, 4.819, 15.673], [8.929, 3.36, 13.61], [7.402, 0.11, 12.736], [4.912, 9.916, 13.38]]}, "notes_on_the_results": {"known_limit": "Where our DFT code holds a lanthanide's 4f shell in the core, it uses pslibrary's PAW files with an added f projector. That projector was set by agreement with VASP, so a repeat in VASP isn't wholly independent. "}, "run_times": ["melt and quench of 2 cells with the learned potential PET-MAD, 64 runs (155 atoms): 2,363 to 4,359 s each on 4 vCPUs (AMD EPYC, Intel Xeon).", "r²SCAN relaxation in our DFT code, 127 runs (155 atoms): 109 to 729 s each on 16 vCPUs (AMD EPYC, Intel Xeon).", "HSE06 single point in our DFT code, 4 runs (155 atoms): 402 to 594 s each on 16 vCPUs (AMD EPYC)."]}